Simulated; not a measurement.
{"formula": "Ba6Ni7F26", "space_group": "Immm", "property": "electronic permittivity and Born charges", "method": {"name": "HSE06 perturbation theory, with the ions held, on the structure from r²SCAN+U (U = 2.4 eV on Ni), in its magnetic order", "program": "dft", "known_error": "In our tests of HSE06 on 15 magnetic insulators, beside four in which it gave no value or didn't finish, the electronic permittivity was typically 6% from the measured one, and no crystal's mean error was much over 10%, except in two compounds of Eu, whose values were 20 and 51% too high."}, "notes": ["The indices and the reflectance, at normal incidence, hold well below the gap and above the vibrations, and the polarisability is by Clausius and Mossotti's relation. A single permittivity is a mean over directions, and the single index and the reflectance follow from the mean electronic permittivity. The principal indices are listed lowest first, and the birefringence is their spread.", "Tensors have x along a and y in the plane of a and b, and a Born tensor is that of the atom at its site's listed position, with a row for each direction of the field. An element's sites are numbered in the structure's order.", "The structure's stability wasn't tested in HSE06.", "The remaining notes are on the crystal's structure and ground state.", "In our tests on five chlorides and bromides, the gap in r²SCAN with a U was up to 1.5 eV too narrow. We have tested no fluoride, whose gap may be several eV too narrow.", "r²SCAN+U can choose the wrong magnetic order, or give one to a crystal that really has none."], "values": {"electronic_permittivity": 2.45, "refractive_index": 1.57, "principal_refractive_indices": [1.559, 1.564, 1.573], "birefringence": 0.013, "reflectance_below_the_gap": 0.049, "electronic_polarisability_Å3_per_formula_unit": 41.9, "electronic_permittivity_tensor": [[2.47, 0, 0], [0, 2.45, 0], [0, 0, 2.43]], "born_charges_e": [{"site": "Ba1", "mean": 2.65, "tensor": [[2.65, 0, 0], [0, 2.76, 0], [0, 0, 2.53]]}, {"site": "Ba2", "mean": 2.69, "tensor": [[2.72, 0, 0], [0, 2.64, 0.02], [0, -0.01, 2.72]]}, {"site": "Ni1", "mean": 2.14, "tensor": [[2.27, 0, 0], [0, 2.0, 0], [0, 0, 2.14]]}, {"site": "Ni2", "mean": 2.1, "tensor": [[2.26, 0, 0], [0, 2.21, 0], [0, 0, 1.84]]}, {"site": "Ni3", "mean": 2.07, "tensor": [[2.15, 0, 0], [0, 2.03, 0], [0, 0, 2.04]]}, {"site": "Ni4", "mean": 2.16, "tensor": [[2.14, 0, 0], [0, 2.15, 0], [0, 0, 2.2]]}, {"site": "F1", "mean": -1.1, "tensor": [[-1.23, 0, 0], [0, -0.99, 0], [0, 0, -1.09]]}, {"site": "F2", "mean": -1.21, "tensor": [[-1.08, 0, 0], [0, -0.89, 0], [0, 0, -1.65]]}, {"site": "F3", "mean": -1.11, "tensor": [[-1.13, 0, 0], [0, -0.61, 0], [0, 0, -1.58]]}, {"site": "F4", "mean": -1.17, "tensor": [[-1.12, 0, 0], [0, -1.08, 0.06], [0, 0.08, -1.32]]}, {"site": "F5", "mean": -1.19, "tensor": [[-1.34, 0.37, 0], [0.36, -1.28, 0], [0, 0, -0.95]]}, {"site": "F6", "mean": -1.16, "tensor": [[-1.09, -0.16, 0], [-0.19, -1.46, 0], [0, 0, -0.94]]}, {"site": "F7", "mean": -1.24, "tensor": [[-1.31, 0.23, 0.06], [0.21, -1.33, -0.13], [0.06, -0.13, -1.09]]}]}, "structure": {"cell": {"a": 5.867, "b": 12.201, "c": 15.056}, "sites": [["Ba", "4i", 0, 0, 0.1463], ["Ba", "8l", 0, 0.2387, 0.3517], ["Ni", "2b", 0, 0.5, 0.5], ["Ni", "4f", 0.2525, 0.5, 0], ["Ni", "4g", 0, 0.2322, 0], ["Ni", "4j", 0.5, 0, 0.274], ["F", "4i", 0, 0, 0.4091], ["F", "4j", 0.5, 0, 0.1317], ["F", "4j", 0.5, 0, 0.4089], ["F", "8l", 0, 0.2204, 0.1289], ["F", "8n", 0.2507, 0.1121, 0], ["F", "8n", 0.2623, 0.3356, 0], ["F", "16o", 0.2351, 0.385, 0.2429]], "relaxed_in": "r²SCAN+U (U = 2.4 eV on Ni)", "starting_structure": "a guess, made by putting other elements into another crystal's structure, and relaxing or resizing it with learned potentials"}, "ground_state": {"method": "r²SCAN+U", "program": "dft", "energy_above_hull_meV_per_atom": 0, "magnetic_order": "ferrimagnetic"}, "run_times": {"this_property": ["HSE06 single point (39 atoms, 9 k-points, spin-polarised): 95 s on 16 vCPUs (Intel Xeon).", "HSE06 DFPT permittivity and Born charges with their ground state (39 atoms, 9 k-points, further k-points of its own for the field's response, spin-polarised): 15 min on 32 vCPUs (Intel Xeon).", "Together these used 8.3 vCPU-hours."]}}